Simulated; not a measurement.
{"formula": "FeNi3Pd6", "space_group": "P2_1/m", "property": "orbital make-up of the electronic states", "method": {"name": "r²SCAN, with Löwdin's projections of the states", "program": "our DFT code", "known_error": "In our tests on 61 crystals, our DFT code and VASP agreed within 0.05 eV on a centre and 1 point on a share nine times in ten, but another choice of orbitals often changes a share by 10 to 60% of itself, and typically moves a centre by 0.1 eV, or by 0.3 for an early metal's d and 0.7 for a metal's p."}, "notes": ["Our DFT code projects the states on free atoms' orbitals, made orthogonal by Löwdin's method, and our own script averages over energy, so counts and shares are approximate.", "A shell's centre is the mean energy of the middle 80% of its filled states, over all its element's atoms, and its marks are the means around their 10% and 90% points. Its count includes its share of the bonds, so a formally empty shell has one too.", "Energies are from the Fermi level, and states are counted down to −12 eV. A shell may have gaps between its marks, so its centre is a mean and needn't be a level. Weight in a distant band can pull a mark far out, and the centre too.", "Densities of states are of both spins, and are converged to about 5%, except beside narrow peaks and in dips. Those at the Fermi level are averaged over about 0.1 eV, so beside a steep edge they take in its tail.", "The rest of the states lies in shells that aren't named, such as most elements' outer s, or in no orbital, as between the atoms. Most metals' empty p shells aren't projected on, so their neighbours' counts and shares take in part of that weight.", "The remaining notes are on the crystal's structure and ground state.", "r²SCAN puts the magnetic metals Cr, Fe and Co too low in energy beside many of their compounds, so one that has been made can seem unstable, most of all where that element is among its competing phases.", "r²SCAN can give a metal moments that are too large, or that the real one lacks, and can choose the wrong order."], "values": {"filled_shells": {"Fe 3d": {"electrons_per_atom": 6.4, "centre_eV": -3.87, "lower_mark_eV": -5.6, "upper_mark_eV": -1.2}, "Ni 3d": {"electrons_per_atom": 8.7, "centre_eV": -2.05, "lower_mark_eV": -4.1, "upper_mark_eV": -0.6}, "Pd 4d": {"electrons_per_atom": 9.3, "centre_eV": -3.13, "lower_mark_eV": -5.2, "upper_mark_eV": -1.0}}, "states_at_the_fermi_level_per_eV_per_atom": 0.72, "mean_states_per_eV_per_atom_in_ranges_from_the_fermi_level": {"−1.5 to 0 eV": 1.48, "−0.3 to 0 eV": 0.78, "0 to 0.3 eV": 0.88, "0 to 1.5 eV": 0.69}, "shares_at_the_fermi_level_percent": {"Ni 3d": 40, "Pd 4d": 35, "Fe 3d": 11, "the rest": 15}, "states_at_the_fermi_level_per_eV_per_atom_of_its_element": {"Fe 3d": 0.76, "Ni 3d": 0.96, "Pd 4d": 0.42}}, "structure": {"cell": {"a": 8.272, "b": 3.853, "c": 8.527, "beta": 92.26}, "sites": [["Fe", "2e", 0.0569, 0.25, 0.3923], ["Ni", "2e", 0.2535, 0.25, 0.9992], ["Ni", "2e", 0.4484, 0.25, 0.6027], ["Ni", "2e", 0.652, 0.25, 0.1953], ["Pd", "2e", 0.1527, 0.25, 0.6961], ["Pd", "2e", 0.3633, 0.25, 0.3065], ["Pd", "2e", 0.5425, 0.25, 0.9011], ["Pd", "2e", 0.7445, 0.25, 0.4913], ["Pd", "2e", 0.8466, 0.25, 0.7956], ["Pd", "2e", 0.9447, 0.25, 0.0999]], "relaxed_in": "r²SCAN", "starting_structure": "a calculated one from the Alexandria database"}, "ground_state": {"method": "r²SCAN", "program": "our DFT code", "energy_above_hull_meV_per_atom": 64, "magnetic_order": "ferromagnetic"}, "notes_on_the_results": {"notes": ["Within 1.5 eV of the Fermi level the density of states, per eV and atom and averaged over about 0.1 eV, is highest (2.14) at −1.25 eV. Within 1.5 eV of the Fermi level it is lowest (0.36) at the upper end of that range."]}, "run_times": {"this_property": ["Our DFT code, r²SCAN single point with density of states (20 atoms, 180 k-points, 1,088-point k-mesh for the density of states, spin-polarised): 7.4 min on 16 vCPUs (Intel Xeon)."]}}